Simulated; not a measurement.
{"formula": "Na3Ba2US6", "space_group": "C2/m", "property": "relaxed structure and formation energy", "method": {"name": "r²SCAN+rVV10", "program": "dft", "known_error": "On compounds of Pa to Cm in our tests, with or without rVV10, it missed over 50 measured formation enthalpies by 0.07 to 0.08 eV per atom and 147 volumes by 2.2% on average. Its competing phases and elements may have used any of our builds. Put on one zero, their energies agreed within 0.13 meV per atom in nine of ten, but about one magnetic run in fifty ended in another state."}, "notes": ["A learned potential took the relaxation's first steps, and DFT finished it. No distortion of lower symmetry was looked for, except any that an order of spins or orbitals brings, so the crystal may be unstable against one.", "The values with spin–orbit coupling rest on a further run, with no atom moved and the spins started along c. All the others leave it out. With Pa to Cm we haven't tested the coupling's effect on the formation energy against measurement, and it can differ much between functionals and between programs.", "The hull is built from a list of measured and predicted phases of these elements, in the same method. Most of those were relaxed by a learned potential and then loosely by DFT, which in a few left the potential's cell as it was.", "In our tests the cohesive energies of Th to Cm missed by up to 1 eV per atom.", "A label such as Na1 counts that element's sites, in the structure's order.", "The formation energy is relative to bcc Na, bcc Ba, α-U and orthorhombic S₈.", "Our list of phases has no other structure of this formula, so none was compared.", "A partly filled 5f shell has several states in r²SCAN, and a calculation can end in one that is up to 0.1 eV per atom above the lowest, with another gap and another ranking of the magnetic orders.", "The moments on uranium are the spins alone, without the orbital moment, which opposes the spin and is usually as large or larger. The real moments on uranium, and their order, may be quite different, or they may vanish.", "Uranium has no stable isotope, so this crystal is radioactive.", "Its gap is called direct or indirect in the zone of the magnetic cell, which is twice as large as the crystal's primitive cell and folds its bands. r²SCAN puts the filled 5f levels of uranium too high and the empty ones too low, so the real gap may be much wider than r²SCAN's.", "With spin–orbit coupling a gap in r²SCAN+rVV10 is usually too narrow, so it needn't be nearer the real one than the gap without.", "r²SCAN+rVV10 can choose the wrong magnetic order, or give one to a crystal that really has none."], "structure": {"cell": {"a": 7.491, "b": 13.095, "c": 6.936, "beta": 111.24}, "sites": [["Na", "2a", 0, 0, 0], ["Na", "4g", 0, 0.3458, 0], ["Ba", "4h", 0, 0.1688, 0.5], ["U", "2d", 0, 0.5, 0.5], ["S", "4i", 0.2855, 0, 0.7268], ["S", "8j", 0.2236, 0.3568, 0.7433]], "relaxed_in": "r²SCAN+rVV10", "before_relaxation": {"source": "a calculated one from the Alexandria database", "space_group": "C2/m", "cell": {"a": 7.533, "b": 13.301, "c": 7.082, "beta": 110.07}, "sites": [["Na", "2a", 0, 0, 0], ["Na", "4g", 0, 0.3565, 0], ["Ba", "4h", 0, 0.1698, 0.5], ["U", "2d", 0, 0.5, 0.5], ["S", "4i", 0.2793, 0, 0.7209], ["S", "8j", 0.2174, 0.359, 0.7365]]}}, "values": {"formation_energy_eV_per_atom": -1.844, "energy_above_hull_meV_per_atom": 34, "cohesive_energy_eV_per_atom": 4.54, "band_gap_eV": 1.49, "gap_is_direct": true, "least_direct_gap_eV": 1.49, "density_g_per_cm3": 4.05, "volume_Å3_per_atom": 26.43, "magnetic_order": "antiferromagnetic", "kind_of_order_is_decided_in_this_method": true, "net_moment_μB_per_formula_unit": 0.0, "formation_energy_with_spin_orbit_eV_per_atom": -1.853, "band_gap_with_spin_orbit_eV": 1.24, "dimensions_of_bonding": 3, "is_polar": false, "nearest_neighbours_Å": {"U–S": 2.62, "Na–S": 2.84, "Ba–S": 3.08}, "neighbours": {"Na1": "6 S (4 at 2.88 and 2 at 3.33 Å) [NaS₆ octahedron, uneven bonds, angles 81 to 99°]", "Na2": "6 S (2 at 2.84, 2 at 2.86 and 2 at 3.44 Å) [NaS₆ octahedron, uneven bonds, angles 79 to 97°]", "Ba": "6 S (2 at 3.08, 2 at 3.11 and 2 at 3.13 Å) [BaS₆ octahedron, angles 74 to 99°]", "U": "6 S (2 at 2.62 and 4 at 2.67 Å) [US₆ octahedron]", "S1": "1 U at 2.62 Å, 3 Na (2 at 2.84 and 1 at 3.33 Å) and 2 Ba at 3.08 Å", "S2": "1 U at 2.67 Å, 3 Na (1 at 2.86, 1 at 2.88 and 1 at 3.44 Å) and 2 Ba at 3.11 and 3.13 Å"}, "lowest_mixture_of_other_formulas": [{"formula": "NaBa3US6", "space_group": "R-3c", "share_of_atoms": 0.611, "formation_energy_eV_per_atom": -2.152, "structure_is_by_analogy": true}, {"formula": "Na3US4", "space_group": "P2/c", "share_of_atoms": 0.222, "formation_energy_eV_per_atom": -1.58, "structure_is_from": "Alexandria"}, {"formula": "Na2S", "space_group": "Fm-3m", "share_of_atoms": 0.167, "formation_energy_eV_per_atom": -1.271, "structure_is_from": "the Materials Project"}], "energy_above_that_mixture_meV_per_atom": 34}, "notes_on_the_results": {"notes": ["The lowest orders that were compared lie within 1 meV per magnetic atom of each other, so in this method the crystal would order only below about 10 K, if at all, unless other pairs of spins couple more strongly.", "Through its 6 S, each Na shares edges with 6 Na, 4 Ba and 2 U, and corners with 4 Ba and 2 U. Through its 6 S, Ba shares edges with 6 Na, 3 Ba and 3 U, and corners with 6 Na. Through its 6 S, U shares edges with 6 Na and 6 Ba, and corners with 6 Na."]}, "run_times": {"relaxation_and_ground_state": ["The learned potential PET-OMat, first guess at the structure, which DFT may not use (12 atoms): 8 s on 4 vCPUs (Intel Xeon).", "r²SCAN+rVV10 single point, 7 runs (12 atoms): from 9 s (3×3×3 k-mesh, light settings) to 23 s (36 k-points, spin-polarised) on 4 vCPUs (Intel Xeon), summing to 1.8 min.", "r²SCAN+rVV10 single point, 8 runs (spin-polarised): from 6 s (24 atoms, 12 k-points, light settings) to 44 s (24 atoms, 60 k-points) on 16 vCPUs, summing to 2.4 min.", "r²SCAN+rVV10 relaxation (12 atoms, 36 k-points, spin-polarised, 9 steps): 2.1 min on 16 vCPUs (Intel Xeon).", "r²SCAN+rVV10 single point with band energies, 3 runs (24 atoms, spin-polarised): from 30 s (12 k-points, bands at 8 k-points) to 70 s (60 k-points, bands at 44 k-points) on 16 vCPUs (Intel Xeon), summing to 2.7 min.", "r²SCAN+rVV10+SOC single point with band energies, 2 runs (24 atoms, 12 k-points): 75 s (bands at 8 k-points) and 93 s (with a search for the band edges over many further k-points) on 16 vCPUs (Intel Xeon).", "Together these used 2.8 vCPU-hours."]}}